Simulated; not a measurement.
{"formula": "La2YSe3", "space_group": "Fddd", "property": "electric field gradients and quadrupole couplings", "method": {"name": "r²SCAN+rVV10", "program": "dft", "known_error": "In our tests on 74 crystals, 83 quadrupole couplings of various elements lay typically 10% from the measured ones, and within 25% four times in five, though small ones can be far off."}, "notes": ["The gradients are for atoms at rest. Vzz is the tensor's principal value of largest size. A coupling is the size of eQVzz/h, for the isotope's tabulated quadrupole moment Q (Stone, IAEA, INDC(NDS)-0833, 2021). A site's number counts its element's sites in the structure's order."], "caution": "Some of these results are doubtful; see the notes after them.", "structure": {"origin_choice": 2, "cell": {"a": 8.446, "b": 11.936, "c": 25.278}, "sites": [["La", "16g", 0.125, 0.125, 0.0445], ["La", "16g", 0.125, 0.125, 0.3733], ["Y", "16g", 0.125, 0.125, 0.542], ["Se", "16e", 0.3922, 0.125, 0.125], ["Se", "32h", 0.1176, 0.3681, 0.7114]], "relaxed_in": "r²SCAN+rVV10", "starting_structure": "a calculated one from the Alexandria database"}, "values": {"sites": {"La1": {"Vzz_1e21_V_per_m2": 1.88, "asymmetry": 0.61, "Vzz_axis": "towards a neighbouring Se", "isotope": "139La", "quadrupole_coupling_size_MHz": 9.37, "highest_NQR_line_MHz": 1.93}, "La2": {"Vzz_1e21_V_per_m2": -2.82, "asymmetry": 0.14, "Vzz_axis": "towards a neighbouring Se", "isotope": "139La", "quadrupole_coupling_size_MHz": 14.0, "highest_NQR_line_MHz": 3.0}, "Y": {"Vzz_1e21_V_per_m2": 0.61, "asymmetry": 0.28}, "Se1": {"Vzz_1e21_V_per_m2": -2.36, "asymmetry": 0.22}, "Se2": {"Vzz_1e21_V_per_m2": -1.75, "asymmetry": 0.53}}}, "ground_state": {"method": "r²SCAN+rVV10", "program": "dft", "energy_above_hull_meV_per_atom": 6, "magnetic_order": "none"}, "notes_on_the_results": {"notes": ["At Y, Se1 and Se2, a coarser mesh of k-points may change the gradient by up to a quarter, or by 0.04 × 10²¹ V/m² where it is small."]}, "run_times": {"this_property": ["r²SCAN+rVV10 single point with electric field gradients, 2 runs (24 atoms): 51 s (135 k-points) and 97 s (320 k-points) on 16 vCPUs (Intel Xeon)."]}}